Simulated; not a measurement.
{"formula": "LiBaSb", "space_group": "P6_3/mmc", "property": "Seebeck coefficient against doping and temperature", "of": {"carriers": "holes"}, "method": {"name": "Boltzmann equation at a constant relaxation time, on HSE06's bands with spin–orbit coupling, as our own script fitted them to its levels and r²SCAN's", "program": "The DFT code and BoltzTraP2 26.3.1", "known_error": "In our tests on 16 doped crystals with gaps under 1 eV in r²SCAN, it missed 66 measured coefficients by 20 μV/K in the median, and nine in ten by under 70. Our checks add no k-points between the lines that a note describes, so a value can occasionally be off by several times what they show, above all where many bands cross near an edge, as in a supercell."}, "notes": ["Each mass is that of one parabolic band with as many holes and the same conductivity or Seebeck coefficient. Those are of the holes alone, and count the undoped crystal's own among them.", "The values without an axis are for grains of all orientations side by side.", "While one sign of carrier conducts, the coefficient depends on how the relaxation time changes with energy, and not on its length. The second set of values has scattering in proportion to the density of states, which in doped crystals missed measurements by more, nearly always falling short, and sometimes had the wrong sign.", "The highest power factor is sought among the dopings of 10¹⁷ to 10²¹ per cm³ that give the coefficient the carriers' own sign, and leave the Fermi level within 0.5 eV of the gap.", "Doping only moves the Fermi level in the static crystal's bands, which is crude at 10²¹ per cm³. Phonon drag and polarons are left out, and whether the crystal can be so doped or so heated isn't calculated.", "The remaining notes are on the crystal's structure and ground state.", "Without spin–orbit coupling, a narrow gap in r²SCAN+rVV10 of a compound of Sb, Te, Hg or Tl can be too wide as well as too narrow.", "With spin–orbit coupling a gap in r²SCAN+rVV10 is usually too narrow, so it needn't be nearer the real one than the gap without."], "caution": "Some of these results are doubtful; see the notes after them.", "structure": {"cell": {"a": 4.905, "c": 9.107}, "sites": [["Li", "2c", "1/3", "2/3", 0.25], ["Ba", "2a", 0, 0, 0], ["Sb", "2d", "1/3", "2/3", 0.75]], "relaxed_in": "r²SCAN+rVV10", "starting_structure": "a measured one from the Crystallography Open Database"}, "values": {"net_doping_per_cm3": [1e+18, 1e+19, 1e+20, 1e+21], "seebeck_coefficient_microvolt_per_K": {"300 K": [388, 204, 68, null], "600 K": [490, 296, 126, 38], "900 K": [532, 353, 172, 58]}, "seebeck_coefficient_with_scattering_by_density_of_states_microvolt_per_K": {"300 K": [310, 141, 33, null], "600 K": [419, 228, 71, -12], "900 K": [472, 282, 106, -11]}, "seebeck_coefficient_by_axis_microvolt_per_K": {"a": {"300 K": [399, 211, 69, null], "600 K": [495, 300, 128, 39], "900 K": [531, 356, 175, 61]}, "c": {"300 K": [372, 193, 66, null], "600 K": [482, 288, 123, 36], "900 K": [535, 347, 168, 53]}}, "conductivity_over_relaxation_time_1e18_per_ohm_m_s": {"300 K": [0.085, 0.82, 7.1, null], "600 K": [0.075, 0.74, 6.6, 37], "900 K": [0.067, 0.65, 5.9, 34]}, "conductivity_over_relaxation_time_by_axis_1e18_per_ohm_m_s": {"a": {"300 K": [0.075, 0.75, 6.8, null], "600 K": [0.07, 0.7, 6.4, 36], "900 K": [0.065, 0.63, 5.8, 34]}, "c": {"300 K": [0.1, 0.95, 7.5, null], "600 K": [0.084, 0.81, 7.0, 37], "900 K": [0.073, 0.7, 6.3, 35]}}, "undoped_seebeck_coefficient_microvolt_per_K": {"600 K": -1, "900 K": -16}, "undoped_seebeck_coefficient_with_scattering_by_density_of_states_microvolt_per_K": {"600 K": 556, "900 K": 375}, "undoped_seebeck_coefficient_by_axis_microvolt_per_K": {"a": {"600 K": -159, "900 K": -118}, "c": {"600 K": 424, "900 K": 261}}, "undoped_conductivity_over_relaxation_time_1e18_per_ohm_m_s": {"600 K": 0.00025, "900 K": 0.014}, "undoped_conductivity_over_relaxation_time_by_axis_1e18_per_ohm_m_s": {"a": {"600 K": 0.00028, "900 K": 0.015}, "c": {"600 K": 0.0002, "900 K": 0.011}}, "undoped_carriers_of_each_sign_per_cm3": {"600 K": 1800000000000000.0, "900 K": 1.1e+17}, "fermi_level_below_the_valence_band_top_eV": {"300 K": [-0.04, 0.03, 0.16, null], "600 K": [-0.16, -0.03, 0.14, 0.5], "900 K": [-0.29, -0.11, 0.1, 0.48]}, "conductivity_mass_in_electron_masses": {"300 K": [0.33, 0.34, 0.4, null], "600 K": [0.38, 0.38, 0.43, 0.77], "900 K": [0.43, 0.43, 0.47, 0.82]}, "seebeck_mass_in_electron_masses": {"300 K": [0.44, 0.46, 0.5, null], "600 K": [0.49, 0.49, 0.52, 0.64], "900 K": [0.52, 0.52, 0.54, 0.66]}, "highest_power_factor_over_relaxation_time_1e10_W_per_m_K2_s": {"300 K": 4.0, "600 K": 11, "900 K": 18}, "doping_at_that_power_factor_per_cm3": {"300 K": 3e+19, "600 K": 8e+19, "900 K": 1e+20}, "seebeck_coefficient_at_that_power_factor_microvolt_per_K": {"300 K": 129, "600 K": 140, "900 K": 147}, "gap_of_these_bands_eV": 1.04}, "ground_state": {"method": "r²SCAN+rVV10", "program": "dft", "energy_above_hull_meV_per_atom": 0, "magnetic_order": "none"}, "notes_on_the_results": {"notes": ["The bands are r²SCAN's, corrected by a fit to HSE06's own levels at 40 k-points. Near the edges the fit misses a point that is left out of it by about 1 meV, on average.", "The bands have a gap of 1.04 eV, against a gap of 0.88 eV in r²SCAN with spin–orbit coupling.", "Within 0.3 eV of their top, the valence bands have maxima at Γ (one valley) and at Γ (one valley, 0.02 eV lower).", "The sums count the calculated bands' states within 1.2 eV of the band edges, with BoltzTraP2's limit on the Fermi function's argument (fd._FD_XMAX) set to 60. For the second set, our script finds the mean squared velocity at each energy in bins of 0.005 meV, on up to eight randomly shifted k-meshes.", "BoltzTraP2 interpolated the bands from 333 k-points that symmetry leaves distinct, and misses further points near the edges by about 1 meV. The crystal's lattice planes lie up to 9.1 Å apart, so each k-point near a band edge was put on a line of 16 across the zone, at right angles to those planes. As a check, the sums were repeated with lines of half as many, and with a Fourier series that is smoother from one line to the next, each time with other random shifts. That changes the given tables of Seebeck coefficients and conductivities by 1% or less, with a coefficient's size taken as at least 86 μV/K and at most 500.", "The undoped crystal's own electrons and holes change the coefficient by 10 μV/K or more up to 10¹⁸ per cm³ at 900 K, and the second set's often at heavier doping and lower temperature too. Those values hang on the gap, and on giving electrons and holes the same relaxation time.", "The undoped values hang on the gap, and the coefficient above all on the assumption that electrons and holes have the same relaxation time. At 600 and 900 K the two sets disagree even in its sign, so the bands alone don't settle it. At 600 K they hold only for a perfect crystal, since a real one's defects can outnumber so few carriers. At 300 K so few carriers cross the gap that they aren't given.", "A null Seebeck coefficient at one doping is where the Fermi level would lie over 0.5 eV beyond the gap, which wasn't calculated."]}, "run_times": {"this_property": ["r²SCAN single point, 2 runs (6 atoms): 5 s (75 k-points) and 8 s (256 k-points) on 4 vCPUs (AMD EPYC).", "r²SCAN single point with band energies, 2 runs (6 atoms, 75 k-points): 7 s (bands at 56 k-points) and 10 s (bands at 18 k-points) on 4 vCPUs (AMD EPYC).", "r²SCAN+SOC single point with band energies, 3 runs (6 atoms, 75 k-points): from 7 s (bands at 30 k-points) to 12 s (bands at 77 k-points) on 16 vCPUs (AMD EPYC), summing to 27 s.", "r²SCAN+SOC single point with band energies (6 atoms, 75 k-points, bands at 10 k-points): 17 s on 4 vCPUs (AMD EPYC).", "Gaussian-process model of a hybrid's correction to the bands, 3 runs: 1 s each on 4 vCPUs, summing to 3 s.", "HSE06+SOC single point with band energies, 2 runs (6 atoms, 75 k-points, light settings): 81 s (bands at 12 k-points) and 1.7 min (bands at 18 k-points) on 16 vCPUs (AMD EPYC).", "r²SCAN+SOC single point with band energies (6 atoms, 75 k-points, bands at 193 k-points): 25 s on 16 vCPUs (Intel Xeon).", "BoltzTraP2, band interpolation and Boltzmann transport, 3 runs (6 atoms, 7 bands): from 8 s (333 irreducible k-points) to 10 s (285 irreducible k-points) on 4 vCPUs (AMD EPYC), summing to 26 s.", "BoltzTraP2, band interpolation and search for valleys (6 atoms, 7 bands, 146 irreducible k-points): 3 s on 4 vCPUs (AMD EPYC).", "Together these used 68 vCPU-minutes."]}}